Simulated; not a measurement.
{"formula": "Bi2Ru2O7", "space_group": "Fd-3m", "property": "effective masses", "method": {"name": "HSE06 without spin–orbit coupling or phonons, as the bare bands' conductivity masses, averaged over each edge's carriers at 300 K", "program": "dft"}, "notes": ["Spin–orbit coupling on its heavy atoms can change the masses markedly.", "The remaining notes are on the crystal's structure and ground state.", "Without a U, r²SCAN can turn an insulating oxide or halide with moments into a metal.", "The magnetic orders were compared without spin–orbit coupling, which is strong on Ru, and can change which is lowest.", "r²SCAN can give a metal moments that are too large, or that the real one lacks, and can choose the wrong order."], "caution": "Some of these results are doubtful; see the notes after them.", "structure": {"origin_choice": 2, "cell": {"a": 10.333}, "sites": [["Bi", "16c", 0, 0, 0], ["Ru", "16d", 0.5, 0.5, 0.5], ["O", "8a", 0.125, 0.125, 0.125], ["O", "48f", 0.4221, 0.125, 0.125]], "relaxed_in": "r²SCAN", "starting_structure": "a calculated one from the Materials Project"}, "values": {"electron_mass_mₑ": 0.98, "electron_density_of_states_mass_mₑ": 1.8, "effective_density_of_conduction_states_at_300_K_per_cm3": 5.9e+19, "hole_mass_mₑ": 1.5, "hole_density_of_states_mass_mₑ": 2.8, "effective_density_of_valence_states_at_300_K_per_cm3": 1.2e+20}, "ground_state": {"method": "r²SCAN", "program": "dft", "energy_above_hull_meV_per_atom": 8, "magnetic_order": "antiferromagnetic"}, "notes_on_the_results": {"notes": ["Electrons at 300 K, from the DFT code's levels in HSE06, without spin–orbit coupling, which isn't set up here for magnets. The sums are on a k-mesh of 6,720 points, which is filled where there are carriers. HSE06's levels were found at 489 distinct points, and give a gap of 0.77 eV. The electrons lie in two valleys at L.", "Over all their valleys, the conductivity mass is 0.98 mₑ in all directions. The density-of-states mass is 1.76 mₑ, and so the complexity factor is 2.4, which is that mass over the conductivity mass's harmonic mean in all three directions, both unrounded, to the power 3/2. Among the calculated states within 0.1 eV of the edge, the next band of its spin lies at least 0.37 eV higher at the same wavevector.", "The two spins' bands are images of each other, and valleys are counted in one spin. In these bands the largest site moment is 1.17 μB, against r²SCAN's 0.97 μB. The masses are averaged over any magnetic domains, with the moments held in their order, which a real crystal may have lost at 300 K.", "Holes at 300 K, from the DFT code's levels in HSE06, without spin–orbit coupling, which isn't set up here for magnets. The sums are on a k-mesh of 1,152 points, which is filled where there are carriers. HSE06's levels were found at 112 distinct points, and give a gap of 0.77 eV. The holes lie in two valleys at L.", "Over all their valleys, the conductivity mass is 1.46 mₑ in all directions. The density-of-states mass is 2.83 mₑ, and so the complexity factor is 2.7, which is that mass over the conductivity mass's harmonic mean in all three directions, both unrounded, to the power 3/2. Among the calculated states within 0.1 eV of the edge, the next band of its spin lies at least 0.59 eV lower at the same wavevector.", "HSE06 can hold up moments and open a false gap in a compound of a 4d or 5d metal that is really a metal, as many ruthenates and molybdates are.", "The remaining notes are on the crystal's structure and ground state.", "Two compounds that might be among its lowest competing phases, Bi₁₅Ru₁₆O₅₅ (from the Materials Project, space group Cm, with 172 atoms in its primitive cell) and Bi₁₆Ru₁₆O₅₅ (from the Materials Project, space group R-3m, with 174 atoms in its primitive cell), went uncalculated, so the energy above the hull may be too low.", "In its magnetic order, a distortion shifts atoms by up to 0.01 Å, which is averaged out in the structure that is given."], "on_the_method": {"known_error": "We have no test on magnets or on so narrow a gap, and in our tests on 15 crystals without moments and with gaps over 1 eV, HSE06's electron masses were typically 10% from the measured ones, while holes' are less sure."}}, "run_times": {"this_property": ["HSE06 single point with band energies, 85 runs (22 atoms, 75 k-points, spin-polarised): from 9.6 min (bands at 7 k-points) to 46 min (bands at 8 k-points) on 16 vCPUs, summing to 22 h.", "HSE06 single point with band energies (22 atoms, 75 k-points, bands at 8 k-points, spin-polarised): 7.8 min on 32 vCPUs (Intel Xeon).", "PBEsol+U single point, 2 runs (22 atoms, 2×2×2 k-mesh, spin-polarised): 11 to 14 s each on 4 vCPUs (Intel Xeon).", "PBEsol+U search for the lowest filling of the orbitals (22 atoms, 2×2×2 k-mesh, spin-polarised, light settings): 89 s on 4 vCPUs (Intel Xeon).", "Together these used 362 vCPU-hours."]}}